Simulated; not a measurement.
{"formula": "CsF", "space_group": "Fm-3m", "property": "lattice thermal conductivity", "of": {"temperature_K": 300}, "method": {"name": "the phonons' Boltzmann equation with three-phonon, four-phonon and isotope scattering, and wave-like tunnelling between branches, on forces from r²SCAN", "program": "The DFT code, phono3py 4.13 and FourPhonon 1.3, with our own scripts for the force constants", "known_error": "In our tests near 300 K, some in PBEsol, crystals that were too anharmonic for this method or had imaginary modes came out at 0.3 to 4 times the measured value."}, "notes": ["Wavevectors q are in the reciprocal axes of the conventional cell.", "The remaining notes are on the crystal's structure and ground state.", "The gap of a halide in r²SCAN is typically 25 to 35% too narrow, by our tests."], "caution": "Some of these results are doubtful; see the notes after them.", "structure": {"cell": {"a": 6.012}, "sites": [["Cs", "4a", 0, 0, 0], ["F", "4b", 0.5, 0.5, 0.5]], "relaxed_in": "r²SCAN", "starting_structure": "a measured one from the Crystallography Open Database"}, "values": {"conductivity_W_per_m_K": null}, "ground_state": {"method": "r²SCAN", "program": "dft", "energy_above_hull_meV_per_atom": 0, "magnetic_order": "none"}, "notes_on_the_results": {"notes": ["The conductivity isn't settled, since in displacements as large as thermal motion's at 300 K the cubic forces are 33.6% of the harmonic ones, and we trust force constants of the lattice at rest only up to 30%. The fitted force constants give no imaginary phonon.", "Its phonons' widths are on average 16.3% of their frequencies, counting none as over 100%, where we trust this perturbation theory only up to 8%. Without four-phonon scattering, whose calculated rates are unsure once they are so high, the mean width would be 9.5%. The solution itself came to 1.53 W/(m K), as a mean over directions. That and the figures below may be far off, and count as no values. In our tests, crystals that were too anharmonic mostly came out at 0.4 to 0.9 times their measured conductivities, but CuI at 4 times. The force constants were fitted to the forces in 72 randomly displaced supercells, with Born charges found by perturbation theory with r²SCAN.", "The heat capacity is 1.49 MJ/(m³ K). In displacements as large as classical thermal motion's, the cubic forces are 34% of the harmonic ones. The strongest bonds set that figure, which says little of a loosely held atom. Over all the modes, most of which carry little heat, the phonons' widths are on average 16.3% of their frequencies, and would be 9.5% without four-phonon scattering. Four-phonon collisions make 28% of the scattering of those that carry the heat.", "Half of the heat is carried by phonons below 32 cm⁻¹, and nine tenths below 63, in a spectrum that reaches 237 and whose widest gap runs from 91 to 124. Half is carried by free paths of over 15 nm, in modes that hold 2.2% of the heat capacity. Half is carried by phonons that are faster than 1.3 km/s, and half by those that live longer than 12 ps. These medians follow whichever modes still carry the heat, so more scattering can raise them.", "By frequency, in steps of 10 cm⁻¹ from zero, the shares of the heat are 8, 23, 16, 15, 18, 9, 4 and 3%, with 5% above 80. By branch, counted from the lowest at each wavevector, they are 42, 29, 25, 0, 0 and 4%.", "These are the 8 modes with the largest shares of the heat on this mesh of 9,261 wavevectors, each with its number of equivalent wavevectors, its frequency, speed and lifetime, and their joint share: branch 3 at q = (1/21, 1/21, 1/21), ×8, 13 cm⁻¹, 2.8 km/s, 100 ps, 6.5%; branch 1 at q = (2/21, 2/21, 0), ×12, 9 cm⁻¹, 1.2 km/s, 180 ps, 2.6%; branch 1 at q = (4/21, 2/21, 0), ×24, 15 cm⁻¹, 1.2 km/s, 110 ps, 2.5%; branch 2 at q = (2/21, 0, 0), ×6, 7 cm⁻¹, 1.2 km/s, 240 ps, 2.1%; branch 1 at q = (2/21, 0, 0), ×6, 7 cm⁻¹, 1.2 km/s, 240 ps, 2.1%; branch 2 at q = (1/7, 1/21, 1/21), ×24, 13 cm⁻¹, 1.8 km/s, 32 ps, 1.8%; branch 3 at q = (2/21, 0, 0), ×6, 17 cm⁻¹, 3.2 km/s, 30 ps, 1.8%; branch 3 at q = (2/21, 2/21, 0), ×12, 22 cm⁻¹, 2.8 km/s, 23 ps, 1.8%. The modes nearest Γ also stand for the longer waves that the mesh misses, so their shares, and those of the lowest frequencies, depend on the mesh. The four-phonon rates are sampled at random, so the lifetime and share of a mode that is scattered mostly that way can be far off.", "It would be 47% higher without four-phonon scattering, the same with one isotope of each element, and the same by relaxation times, which treat every collision as resisting the flow. Tunnelling between modes gives 7% of it, or 0.11 W/(m K), which is left out of the shares of the heat above. Our own correction for the longest sound waves, which phono3py's mesh samples poorly, gives 7% of the conductivity. In grains of 100 nm, whose walls scatter every phonon, it is 1.17 W/(m K), or 76% as much. Of the heat in those grains, tunnelling aside, half is carried below 38 cm⁻¹ and nine tenths below 70, and the lowest three branches carry 94%. Tunnelling isn't calculated again for the mean values without four-phonon scattering, with one isotope of each element and in grains, but is held at 0.11 W/(m K).", "By the fitted force constants, the lowest optical mode at Γ is 124 cm⁻¹, with 87% of its kinetic energy on F and 13% on Cs; and the lowest mode of the waves that double the cell, at X, is 39 cm⁻¹, moving the atoms mostly across the wavevector, with 87% of its kinetic energy on Cs and 13% on F. Under 40 cm⁻¹ the fit can be off by tens of cm⁻¹, and can hide a weak instability.", "At 300 K its phonons are strongly damped. Heat then also shifts their frequencies, which is left out, and can change the value by a third or more.", "A separate calculation of its harmonic spectrum, by frozen waves, found no imaginary mode at its own wavevectors."]}, "run_times": {"this_property": ["Drawing of randomly displaced supercells: 1 s on 4 vCPUs (Intel Xeon).", "r²SCAN single point, 76 runs: from 8 s (20 atoms, 2×2×2 k-mesh) to 25 s (32 atoms, 9 k-points) on 4 vCPUs (AMD EPYC), summing to 17 min.", "r²SCAN DFPT permittivity and Born charges with their ground state (2 atoms, 6×6×6 k-mesh, further k-points of its own for the field's response): 6 s on 4 vCPUs (AMD EPYC).", "phono3py and FourPhonon, phonon Boltzmann transport with three-phonon scattering and randomly sampled four-phonon processes, after a fit of force constants to given forces (2 atoms, 9,261 three-phonon q-points): 89 s on 16 vCPUs (AMD EPYC).", "Together these used 91 vCPU-minutes."]}}